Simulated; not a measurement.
{"formula": "LuNbO4", "space_group": "I4_1/a", "property": "surface energy and band edges", "of": {"face": "(1 0 1)", "termination": "O, with Lu at 0.11 Å beneath it as cut"}, "method": {"name": "r²SCAN on a slab, with HSE06 for the band edges that are marked so", "program": "dft", "known_error": "In our tests on ten faces, ionisation energies were on average 0.4 eV off in HSE06 and 0.8 in r²SCAN, and up to 1.1 and 1.7 too low (MgO), and seven faces' affinities 0.3 and 0.4 eV off on average, and up to 0.9 and 1.2; the surface energy is untested."}, "notes": ["The band edges are the crystal's own, and leave out the face's states in the gap.", "The cut breaks 19.5 Lu–O (2.29 to 2.34 Å) bonds per nm², for the two new faces together.", "The slab is bare and stoichiometric. A learned potential (PET-OMat) chose its cut and starting positions, from which r²SCAN relaxed it, with its middle held. A reconstruction may have been missed.", "The remaining notes are on the crystal's structure and ground state.", "In a wide-gap oxide of Ti, V, Nb, Ta, Mo or W, the gap in r²SCAN is typically 0 to 15% below the measured edge of absorption, by our tests."], "caution": "Some of these results are doubtful; see the notes after them.", "structure": {"origin_choice": 2, "cell": {"a": 5.134, "c": 10.816}, "sites": [["Lu", "4a", 0, 0.25, 0.125], ["Nb", "4b", 0, 0.25, 0.625], ["O", "16f", 0.1828, 0.0024, 0.2845]], "relaxed_in": "r²SCAN", "starting_structure": "a guess, made by putting other elements into another crystal's structure, and relaxing or resizing it with learned potentials", "slab": {"atoms": 60, "thickness_A": 23.2, "surface_cell": {"a": 5.13, "b": 6.51, "gamma": 113.2}}}, "values": {"surface_energy_J_per_m2": 1.25, "ionisation_energy_eV": 6.0, "electron_affinity_eV": 1.79, "ionisation_energy_hse06_eV": 6.7, "electron_affinity_hse06_eV": 1.35, "gap_at_face_eV": 4.11, "empty_surface_states_below_conduction_bottom_eV": 0.11, "tensile_surface_stress_averaged_over_directions_N_per_m": 2.0, "outer_atoms_move_out_from_slab_middle_A": {"O": 0.09}}, "ground_state": {"method": "r²SCAN", "program": "dft", "energy_above_hull_meV_per_atom": 0, "magnetic_order": "none"}, "notes_on_the_results": {"notes": ["The surface stress isn't converged with thickness: a thinner slab gives 2.3 N/m."]}, "run_times": {"this_property": ["The learned potential PET-OMat, first guess at the structure, which DFT may not use (12 atoms): 12 s on 4 vCPUs (AMD EPYC).", "The learned potential PET-OMat, screening and relaxations of candidate slabs, 3 runs (at most 128 atoms): from 1.7 min (1 face) to 13 min (13 faces) on 16 vCPUs (AMD EPYC), summing to 18 min.", "r²SCAN relaxation in a fixed cell, 6 runs (cell with vacuum): from 13 s (24 atoms, 16 k-points, 6 steps) to 50 s (72 atoms, 9 k-points, 6 steps) on 16 vCPUs, summing to 3.3 min.", "r²SCAN single point, 8 runs: from 12 s (12 atoms, 80 k-points) to 35 s (36 atoms, 16 k-points, cell with vacuum) on 4 vCPUs (AMD EPYC), summing to 2.8 min.", "r²SCAN single point, 4 runs (cell with vacuum): from 17 s (36 atoms, 16 k-points) to 37 s (72 atoms, 12 k-points) on 16 vCPUs (AMD EPYC), summing to 1.8 min.", "r²SCAN single point with band energies, 3 runs (cell with vacuum): from 33 s (36 atoms, 16 k-points, bands at 38 k-points) to 62 s (72 atoms, 12 k-points, bands at 20 k-points) on 16 vCPUs (AMD EPYC), summing to 2.6 min.", "r²SCAN single point with band energies, 2 runs (12 atoms, bands at 1 k-point): 8 s (32 k-points) and 9 s (4×4×4 k-mesh) on 4 vCPUs (AMD EPYC).", "HSE06 single point with band energies (12 atoms, 32 k-points, bands at 2 k-points): 10 s on 16 vCPUs (AMD EPYC).", "HSE06 single point, 3 runs (cell with vacuum): from 18 s (24 atoms, 9 k-points) to 63 s (48 atoms, 4 k-points) on 16 vCPUs (AMD EPYC), summing to 2.1 min.", "Together these used 7.8 vCPU-hours.", "These runs were for 3 cuts of its faces together."]}}